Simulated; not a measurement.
{"formula": "Sr2B2O5", "space_group": "Immm", "property": "refractive index and optical absorption", "method": {"name": "r²SCAN by independent particles, moved to HSE06's gap, without excitons, local fields, phonons or spin–orbit coupling", "program": "dft", "known_error": "In our tests on 54 crystals with direct gaps over 1.2 eV, it missed the refractive index measured below the gap by 3% on average, while Abbe numbers were about a quarter too high, and absorption near the edge was often only half the measured."}, "notes": ["The remaining notes are on the crystal's structure and ground state.", "The gap in r²SCAN is typically 20 to 30% too narrow, by our tests."], "caution": "The crystal's structure or ground state is in some doubt; see the notes after the results.", "structure": {"cell": {"a": 3.771, "b": 5.58, "c": 13.446}, "sites": [["Sr", "4i", 0, 0, 0.3227], ["B", "4i", 0, 0, 0.1026], ["O", "2a", 0, 0, 0], ["O", "8l", 0, 0.2126, 0.1538]], "relaxed_in": "r²SCAN", "starting_structure": "a calculated one from the Alexandria database"}, "values": {"refractive_index_at_long_wavelengths": 1.57, "electronic_permittivity": 2.48, "refractive_index_at_589_nm": 1.59, "refractive_index_at_589_nm_by_polarisation": {"along a": 1.54, "along b": 1.61, "along c": 1.61}, "birefringence_at_long_wavelengths": 0.063, "birefringence_at_589_nm": 0.066, "abbe_number": 60, "onset_of_direct_absorption_at_1_per_μm_eV": 6.31, "onset_above_band_gap_eV": 1.55, "onset_of_direct_absorption_at_10_per_μm_eV": 7.19, "direct_absorption_at_589_nm_per_μm": 0, "efficiency_of_an_ideal_solar_cell_0.5_μm_thick_by_direct_absorption_percent": 0.0}, "ground_state": {"method": "r²SCAN", "program": "dft", "energy_above_hull_meV_per_atom": 91, "magnetic_order": "none"}, "notes_on_the_results": {"notes": ["Every transition is moved up by 1.14 eV, which makes the least direct gap 4.76 eV, as in HSE06. That is also its band gap.", "The transition across r²SCAN's least direct gap, at Γ, is weak: its Kane energy 2|p|²/m is 0.06 eV, as a mean over polarisations (0.00 along a, 0.17 along b and 0.00 along c). The first transition at that point whose mean Kane energy is 1 eV or more lies 1.58 eV higher.", "Direct absorption that is under 1 per μm, but can still matter in a thick piece, begins at the least direct gap of 4.76 eV.", "Some polarisation reaches 1 per μm at 6.14 eV, and at 6.58 eV all of them do, a spread of 0.44 eV. By axis, it is first reached at 6.58 eV along a, 6.14 eV along b and 6.31 eV along c.", "Up to 12 eV, the mean ε₂, smoothed by 0.1 eV, has peaks of 2.7 at 9.4 eV and 3.1 at 10.6 eV.", "The onsets share the error of HSE06's gap. In our tests on crystals other than halides to which it gave 4 to 6 eV, HSE06 missed 14 measured band gaps by 0.4 eV on average, nearly always too narrow, and 28 edges of absorption by as much, either way.", "The remaining notes are on the crystal's structure and ground state.", "Another structure of this formula, a measured one (COD 1510800) in space group P2_1/c, lies 88 meV per atom below the crystal."]}, "run_times": {"this_property": ["HSE06 single point with band energies (9 atoms, 48 k-points, bands at 2 k-points): 6 s on 16 vCPUs (Intel Xeon).", "r²SCAN single point with independent-particle optics (9 atoms, 135 k-points, 68 bands, k·p interpolation between the k-points): 35 s on 4 vCPUs (Intel Xeon).", "r²SCAN single point with independent-particle optics (9 atoms, 135 k-points, 1 k-point for the optics, 27 empty bands): 10 s on 4 vCPUs (Intel Xeon).", "Together these used 4.6 vCPU-minutes."]}}